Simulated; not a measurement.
{"formula": "FePd2Cu2", "space_group": "C2/m", "property": "Bader charges", "method": {"name": "r²SCAN, with Bader's analysis of the density", "program": "our DFT code", "known_error": "In our tests on over 100 crystals, our DFT code's and VASP's mean charges of an element differed by 0.01 e in the median, and by about 0.3 e at most, in perchlorates, where our DFT code's match a calculation with all the electrons."}, "notes": ["A Bader charge is not an oxidation state: in a salt it's usually smaller, and in an alloy it also counts how the atoms share the space.", "Our own script averages the atoms' charges, and gives any maximum of the density on a bond between two like atoms of a non-metal or metalloid to those atoms.", "Electrons between the atoms, as in an electride, count as an atom's unless the density has a maximum there.", "The remaining notes are on the crystal's structure and ground state.", "r²SCAN puts the magnetic metals Cr, Fe and Co too low in energy beside many of their compounds, so one that has been made can seem unstable, most of all where that element is among its competing phases.", "r²SCAN can give a metal moments that are too large, or that the real one lacks, and can choose the wrong order."], "values": {"mean_charges_e": {"Fe": 0.71, "Pd": -0.43, "Cu": 0.08}, "mean_basin_volumes_Å3": {"Fe": 10.8, "Pd": 15.9, "Cu": 11.6}}, "structure": {"cell": {"a": 8.209, "b": 3.744, "c": 5.778, "beta": 132.3}, "sites": [["Fe", "2a", 0, 0, 0], ["Pd", "4i", 0.4064, 0, 0.1976], ["Cu", "4i", 0.1961, 0, 0.59]], "relaxed_in": "r²SCAN", "starting_structure": "a calculated one from the Alexandria database"}, "ground_state": {"method": "r²SCAN", "program": "our DFT code", "energy_above_hull_meV_per_atom": 53, "magnetic_order": "ferromagnetic"}, "run_times": {"this_property": ["Our DFT code, r²SCAN single point with Bader charges (5 atoms, 1,296 k-points, spin-polarised): 27 s on 16 vCPUs (AMD EPYC)."]}}